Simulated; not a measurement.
{"formula": "Hf3Rh2CuGaAl2", "space_group": "Amm2", "property": "electric field gradients and quadrupole couplings", "method": {"name": "r²SCAN", "program": "dft", "known_error": "In our tests on 74 crystals, 83 quadrupole couplings of various elements lay typically 10% from the measured ones, and within 25% four times in five, though small ones can be far off."}, "notes": ["The gradients are for atoms at rest. Vzz is the tensor's principal value of largest size. A coupling is the size of eQVzz/h, for the isotope's tabulated quadrupole moment Q (Stone, IAEA, INDC(NDS)-0833, 2021). A site's number counts its element's sites in the structure's order.", "Spin–orbit coupling is left out, which can move the gradients at and beside Hf. In our tests it moved some heavy elements' by next to nothing, and Bi's in Bi₂Se₃ by over half."], "caution": "Some of these results are doubtful; see the notes after them.", "structure": {"cell": {"a": 3.329, "b": 12.39, "c": 7.19}, "sites": [["Hf", "2a", 0, 0, 0], ["Hf", "4d", 0, 0.1983, 0.3979], ["Rh", "4e", 0.5, 0.1687, 0.0948], ["Cu", "2a", 0, 0, 0.5968], ["Ga", "2b", 0.5, 0, 0.3377], ["Al", "4e", 0.5, 0.1283, 0.7283]], "relaxed_in": "r²SCAN", "starting_structure": "a calculated one from the Open Quantum Materials Database"}, "values": {"sites": {"Hf1": {"Vzz_1e21_V_per_m2": 17.9, "asymmetry": 0.17, "isotope": "177Hf", "quadrupole_coupling_size_MHz": 1456, "highest_NQR_line_MHz": 311}, "Hf2": {"Vzz_1e21_V_per_m2": 15.5, "asymmetry": 0.09, "isotope": "177Hf", "quadrupole_coupling_size_MHz": 1263, "highest_NQR_line_MHz": 270}, "Rh": {"Vzz_1e21_V_per_m2": 15.0, "asymmetry": 0.22}, "Cu": {"Vzz_1e21_V_per_m2": 4.04, "asymmetry": 0.19, "Vzz_axis": "along a", "isotope": "63Cu", "quadrupole_coupling_size_MHz": 21.5, "highest_NQR_line_MHz": 10.8}, "Ga": {"Vzz_1e21_V_per_m2": -5.15, "asymmetry": 0.94, "isotope": "69Ga", "quadrupole_coupling_size_MHz": 21.3, "highest_NQR_line_MHz": 12.1}, "Al": {"Vzz_1e21_V_per_m2": -1.68, "asymmetry": 0.94, "isotope": "27Al", "quadrupole_coupling_size_MHz": 5.97, "highest_NQR_line_MHz": 1.59}}}, "ground_state": {"method": "r²SCAN", "program": "dft", "energy_above_hull_meV_per_atom": 16, "magnetic_order": "none"}, "notes_on_the_results": {"notes": ["By Löwdin's projections, Cu's d orbitals hold 9.66 electrons, and dxy + dx²−y² − (dxz + dyz)/2 − dz² is −0.03, with z along the axis of Vzz. These counts move charge from anions to cations, so they compare only between sites with like neighbours, and to about 0.03 electron. A positive imbalance makes Vzz more positive, but uneven p orbitals, which aren't counted, often outweigh it.", "At Hf1, Hf2, Rh, Ga and Al, a coarser mesh of k-points may change the gradient by up to a quarter, or by 0.04 × 10²¹ V/m² where it is small.", "Where the asymmetry is near 1, Vzz's sign and axis say little."]}, "run_times": {"this_property": ["r²SCAN single point with electric field gradients, 2 runs (9 atoms): 23 s (1,260 k-points) and 50 s (2,688 k-points) on 16 vCPUs (AMD EPYC).", "r²SCAN single point (9 atoms, 600 k-points): 77 s on 4 vCPUs (AMD EPYC).", "Together these used 25 vCPU-minutes."]}}